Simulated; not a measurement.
{"formula": "K2NaMoF6", "space_group": "Fm-3m", "property": "surface energy and band edges", "of": {"face": "(2 1 0)", "termination": "half a plane of K2F2, with NaMoF4 at 0.93 Å beneath it as cut"}, "method": {"name": "r²SCAN+U (U = 2.7 eV on Mo) on a slab, with HSE06 for the band edges that are marked so", "program": "dft", "known_error": "Magnets with a gap are untested, and on ten faces of other crystals ionisation energies were on average 0.8 eV too low in r²SCAN and 0.4 eV off in HSE06, and up to 1.7 and 1.1 too low. No slab in those tests had a U."}, "notes": ["The slab was started in the crystal's magnetic order, and no other was tried at the face.", "The band edges are the crystal's own, and leave out the face's states in the gap.", "The moments are sizes, for each element's outermost atoms, however deep those lie. Each is within a sphere whose radius is about 0.4 of its atom's shortest bond, so a change in that bond at the face changes the value by that alone.", "The cut leaves half of one plane on each side, and a face that ends in a whole plane can have very different values.", "The cut breaks 24.8 K–F (3.01 Å), 5.0 Na–F (2.20 Å) and 2.5 Mo–F (2.05 Å) bonds per nm², for the two new faces together.", "With a U, the d or f electrons at a face may have several states, and no other was sought.", "The slab is bare and stoichiometric. A learned potential (PET-OMat) chose its cut and starting positions, from which r²SCAN+U relaxed it, with its middle held. A reconstruction may have been missed.", "The remaining notes are on the crystal's structure and ground state.", "A real form can lie above another if it is made at high pressure or temperature. DFT can also misrank two forms, as r²SCAN puts rutile above anatase, and hcp Co above bcc.", "The gap in r²SCAN+U may be too narrow, but a U on Mo or W can also open a gap in a crystal that is really a metal.", "r²SCAN+U can choose the wrong magnetic order, or give one to a crystal that really has none."], "caution": "Some of these results are doubtful; see the notes after them.", "values": {"surface_energy_J_per_m2": 0.62, "ionisation_energy_eV": 4.28, "electron_affinity_eV": -0.03, "ionisation_energy_hse06_eV": 4.01, "electron_affinity_hse06_eV": -0.29, "gap_at_face_eV": 2.49, "empty_surface_states_below_conduction_bottom_eV": 1.82, "tensile_surface_stress_averaged_over_directions_N_per_m": 0.3, "outer_atoms_move_out_from_slab_middle_A": {"F": -0.46, "K": -0.34}, "moment_within_spheres_of_topmost_atoms_μB": {"Mo": 1.61}, "their_moment_within_spheres_in_the_crystal_μB": {"Mo": 1.72}}, "structure": {"cell": {"a": 8.498}, "sites": [["K", "8c", 0.25, 0.25, 0.25], ["Na", "4a", 0, 0, 0], ["Mo", "4b", 0.5, 0.5, 0.5], ["F", "24e", 0.2585, 0, 0]], "relaxed_in": "r²SCAN+U (U = 2.7 eV on Mo)", "starting_structure": "a measured one from the Crystallography Open Database", "slab": {"atoms": 90, "thickness_A": 17.1, "surface_cell": {"a": 8.5, "b": 10.41, "gamma": 114.1}}}, "ground_state": {"method": "r²SCAN+U", "program": "dft", "energy_above_hull_meV_per_atom": 8, "magnetic_order": "ferromagnetic", "kind_of_order_is_decided_in_this_method": false}, "notes_on_the_results": {"notes": ["Relaxed in a learned potential, the crystal itself gains a little by distorting, which may have lowered this surface energy by up to 0.05 J/m².", "Another cut of this face, which the learned potential puts about as low or lower, wasn't calculated to the end or failed a check.", "The remaining notes are on the crystal's structure and ground state.", "The crystal lies 8 meV per atom above another structure of this formula, one from Alexandria in space group P2_1/c.", "The magnetic order is undecided, since the lowest states are too close to rank with confidence.", "The gap depends on the order: in r²SCAN+U and on the same k-points, another state, with opposed spins and no net moment, has a gap that is 0.11 eV wider."]}, "run_times": {"this_property": ["The learned potential PET-OMat, first guess at the structure, which DFT may not use (10 atoms): 7 s on 4 vCPUs (Intel Xeon).", "The learned potential PET-OMat, screening and relaxations of candidate slabs, 4 runs (at most 96 atoms): from 71 s (1 face) to 3.0 min (8 faces) on 16 vCPUs, summing to 7.2 min.", "r²SCAN+U relaxation in a fixed cell, 8 runs (spin-polarised, cell with vacuum): from 30 s (60 atoms, 4 k-points, 5 steps) to 2.5 min (90 atoms, 4 k-points, 10 steps) on 16 vCPUs, summing to 9.9 min.", "r²SCAN+U single point, 13 runs (spin-polarised): from 28 s (40 atoms, 12 k-points, cell with vacuum) to 37 min (90 atoms, 45 k-points, cell with vacuum) on 16 vCPUs (AMD EPYC), summing to 57 min.", "r²SCAN+U single point, 7 runs (spin-polarised): from 11 s (10 atoms, 96 k-points) to 1.8 min (60 atoms, 9 k-points, cell with vacuum) on 4 vCPUs, summing to 4.7 min.", "r²SCAN+U single point with band energies, 4 runs (spin-polarised, cell with vacuum): from 78 s (60 atoms, 12 k-points, bands at 16 k-points) to 4.4 min (90 atoms, 9 k-points, bands at 15 k-points) on 16 vCPUs (AMD EPYC), summing to 11 min.", "r²SCAN+U single point with band energies, 2 runs (10 atoms, bands at 1 k-point, spin-polarised): 6 s (3×3×3 k-mesh) and 8 s (4×4×4 k-mesh) on 4 vCPUs (AMD EPYC).", "HSE06 single point with band energies (10 atoms, 3×3×3 k-mesh, bands at 2 k-points, spin-polarised): 9 s on 16 vCPUs (AMD EPYC).", "PBEsol+U single point (10 atoms, 16 k-points, spin-polarised): 4 s on 4 vCPUs (Intel Xeon 6975P-C).", "HSE06 single point (10 atoms, 3×3×3 k-mesh, spin-polarised): 9 s on 16 vCPUs (AMD EPYC).", "HSE06 single point, 3 runs (4 k-points, spin-polarised, cell with vacuum): from 88 s (40 atoms) to 3.2 min (60 atoms) on 16 vCPUs (AMD EPYC), summing to 7.2 min.", "Together these used 25 vCPU-hours.", "These runs were for 5 cuts of its faces together."]}}